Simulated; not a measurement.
{"formula": "LaNi2Sb2", "space_group": "C2/m", "property": "orbital make-up of the electronic states", "method": {"name": "r²SCAN, with Löwdin's projections of the states", "program": "our DFT code", "known_error": "In our tests on 61 crystals, our DFT code and VASP agreed within 0.05 eV on a centre and 1 point on a share nine times in ten, but another choice of orbitals often changes a share by 10 to 60% of itself, and typically moves a centre by 0.1 eV, or by 0.3 for an early metal's d and 0.7 for a metal's p."}, "notes": ["Our DFT code projects the states on free atoms' orbitals, made orthogonal by Löwdin's method, and our own script averages over energy, so counts and shares are approximate.", "A shell's centre is the mean energy of the middle 80% of its filled states, over all its element's atoms, and its marks are the means around their 10% and 90% points. Its count includes its share of the bonds, so a formally empty shell has one too.", "Energies are from the Fermi level, and states are counted down to −12 eV, or −17 for La 5d, Sb 5s and Sb 5p. A shell may have gaps between its marks, so its centre is a mean and needn't be a level. Weight in a distant band can pull a mark far out, and the centre too.", "Densities of states are of both spins, and are converged to about 5%, except beside narrow peaks and in dips. Those at the Fermi level are averaged over about 0.1 eV, so beside a steep edge they take in its tail.", "The rest of the states lies in shells that aren't named, such as most elements' outer s, or in no orbital, as between the atoms. Most metals' empty p shells aren't projected on, so their neighbours' counts and shares take in part of that weight.", "The d shell of La is wide enough to take in part of the neighbours' states, so its weight in the filled states and at the Fermi level can be too high.", "The f shell of La is empty in the free atom, so its count is mixed in from other states, and its weight in the filled states and at the Fermi level depends much on the projection.", "These states are calculated without spin–orbit coupling, which would split Sb 5p."], "caution": "The crystal's structure or ground state is in some doubt; see the notes after the results.", "structure": {"cell": {"a": 6.208, "b": 6.331, "c": 5.982, "beta": 118.88}, "sites": [["La", "2a", 0, 0, 0], ["Ni", "4h", 0, 0.2092, 0.5], ["Sb", "4i", 0.3888, 0, 0.7162]], "relaxed_in": "r²SCAN", "starting_structure": "a calculated one from the Alexandria database"}, "values": {"filled_shells": {"La 5d": {"electrons_per_atom": 2.3, "centre_eV": -2.64, "lower_mark_eV": null, "upper_mark_eV": -0.4}, "La 4f": {"electrons_per_atom": 0.2, "centre_eV": -1.75, "lower_mark_eV": -5.0, "upper_mark_eV": -0.2}, "Ni 3d": {"electrons_per_atom": 9.0, "centre_eV": -1.88, "lower_mark_eV": -3.4, "upper_mark_eV": -0.8}, "Sb 5s": {"electrons_per_atom": 1.6, "centre_eV": -10.26, "lower_mark_eV": -11.5, "upper_mark_eV": -6.0}, "Sb 5p": {"electrons_per_atom": 3.5, "centre_eV": -3.89, "lower_mark_eV": -5.9, "upper_mark_eV": -1.3}}, "states_at_the_fermi_level_per_eV_per_atom": 0.45, "mean_states_per_eV_per_atom_in_ranges_from_the_fermi_level": {"−1.5 to 0 eV": 0.99, "−0.3 to 0 eV": 0.55, "0 to 0.3 eV": 0.38, "0 to 1.5 eV": 0.42}, "shares_at_the_fermi_level_percent": {"Ni 3d": 43, "Sb 5p": 22, "La 5d": 20, "La 4f": 5, "Sb 5s": 2, "the rest": 8}, "states_at_the_fermi_level_per_eV_per_atom_of_its_element": {"La 5d": 0.46, "La 4f": 0.11, "Ni 3d": 0.49, "Sb 5s": 0.025, "Sb 5p": 0.25}}, "ground_state": {"method": "r²SCAN", "program": "our DFT code", "energy_above_hull_meV_per_atom": 31, "magnetic_order": "none"}, "notes_on_the_results": {"notes": ["Part of La 5d lies far down, among the s bands, which pull its lower mark down to −8.2 eV, so that isn't given as a value.", "Within 1.5 eV of the Fermi level the density of states, per eV and atom and averaged over about 0.1 eV, is highest (1.80) at the lower end of that range. Within 1.5 eV of the Fermi level it is lowest (0.28) at +0.40 eV.", "The remaining notes are on the crystal's structure and ground state.", "The crystal lies 31 meV per atom above another structure of this formula, one built by analogy with a form of PrNi₂Sb₂, in space group P4/nmm."]}, "run_times": {"this_property": ["Our DFT code, r²SCAN single point with density of states (5 atoms, 567 k-points, 3,328-point k-mesh for the density of states): 32 s on 16 vCPUs (Intel Xeon)."]}}